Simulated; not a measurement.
{"formula": "Ag3BiSe4", "space_group": "C2/m", "property": "Raman spectrum", "method": {"name": "harmonic modes at Γ, from force constants by perturbation theory in r²SCAN", "program": "The DFT code, with our own scripts for the modes and their symmetries", "known_error": "In our tests on 8 metals, half of 23 measured Raman lines were met within 2.1%, but three were 13 to 15% off."}, "notes": ["Only a few kinds of bond are examined in naming a mode's motion, so it may also stretch others.", "The lines' areas aren't calculated.", "The k-points can move a metal's low modes far: in our tests a denser mesh raised one by half in one metal, and made a large imaginary one real in another.", "Wavevectors q are in the reciprocal axes of the conventional cell.", "The vibrations are calculated without spin–orbit coupling, which can shift them with such heavy atoms."], "caution": "Some of these results are doubtful; see the notes after them.", "structure": {"cell": {"a": 11.032, "b": 8.069, "c": 4.183, "beta": 90.65}, "sites": [["Ag", "2a", 0, 0, 0], ["Ag", "4f", 0.25, 0.25, 0.5], ["Bi", "2b", 0, 0.5, 0], ["Se", "4h", 0, 0.2435, 0.5], ["Se", "4i", 0.24, 0, 0.8864]], "relaxed_in": "r²SCAN", "starting_structure": "a calculated one from the Alexandria database"}, "values": {"lines_allowed_by_symmetry": 6, "strongest_line_cm-1": null, "strongest_line_percent_of_area": null, "strongest_line_efficiency_1e-9_per_cm_per_sr": null, "total_efficiency_1e-9_per_cm_per_sr": null, "lines": [{"frequency_cm-1": 19, "symmetry": "Bg", "kinetic_energy_and_motion": "Se 100%; stretches Ag–Se"}, {"frequency_cm-1": 104, "symmetry": "Ag", "kinetic_energy_and_motion": "Se 100%"}, {"frequency_cm-1": 125, "symmetry": "Bg", "kinetic_energy_and_motion": "Se 100%"}, {"frequency_cm-1": 139, "symmetry": "Ag", "kinetic_energy_and_motion": "Se 100%"}, {"frequency_cm-1": 146, "symmetry": "Bg", "kinetic_energy_and_motion": "Se 100%"}, {"frequency_cm-1": 167, "symmetry": "Ag", "kinetic_energy_and_motion": "Se 100%"}], "optical_modes_by_where_symmetry_allows_them": {"Raman": "3Ag + 3Bg", "infrared": "6Au + 9Bu"}}, "ground_state": {"method": "r²SCAN", "program": "dft", "energy_above_hull_meV_per_atom": 28, "magnetic_order": "none"}, "notes_on_the_results": {"notes": ["In r²SCAN the crystal has no gap, so any laser would be in resonance.", "The lowest frequency is too near zero to tell whether the crystal would distort, since for such a vibration a real one under 20 cm⁻¹ can't be told from an imaginary one.", "Its harmonic spectrum, by frozen waves, leaves it unsettled whether any mode is imaginary. The lowest came out at 19i cm⁻¹ at q = (0, 0, 1/6)."]}, "run_times": {"this_property": ["r²SCAN DFPT Γ-point phonons with their ground state (8 atoms, 480 k-points): 17 min on 16 vCPUs (AMD EPYC)."]}}